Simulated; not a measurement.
{"formula": "La3Ga2Si2", "space_group": "C2/m", "property": "Bader charges", "method": {"name": "r²SCAN, with Bader's analysis of the density", "program": "our DFT code", "known_error": "In our tests on over 100 crystals, our DFT code's and VASP's mean charges of an element differed by 0.01 e in the median, and by about 0.3 e at most, in perchlorates, where our DFT code's match a calculation with all the electrons."}, "notes": ["Sites are numbered by element in the order of the structure's list, and are given only where an element's atoms differ by 0.05 e or more.", "A Bader charge is not an oxidation state: in a salt it's usually smaller, and in an alloy it also counts how the atoms share the space.", "Our own script averages the atoms' charges, and gives any maximum of the density on a bond between two like atoms of a non-metal or metalloid to those atoms.", "Electrons between the atoms, as in an electride, count as an atom's unless the density has a maximum there."], "structure": {"cell": {"a": 11.351, "b": 4.523, "c": 7.26, "beta": 111.38}, "sites": [["La", "2a", 0, 0, 0], ["La", "4i", 0.1748, 0, 0.602], ["Ga", "4i", 0.2896, 0, 0.0896], ["Si", "4i", 0.4893, 0, 0.6675]], "relaxed_in": "r²SCAN", "starting_structure": "a calculated one from the Alexandria database"}, "values": {"mean_charges_e": {"La": 1.3, "Ga": -0.74, "Si": -1.21}, "charges_of_unlike_sites_e": {"La1": 1.42, "La2": 1.25}, "mean_basin_volumes_Å3": {"La": 24.2, "Ga": 23.5, "Si": 26.9}}, "ground_state": {"method": "r²SCAN", "program": "our DFT code", "energy_above_hull_meV_per_atom": 48, "magnetic_order": "none"}, "run_times": {"this_property": ["Our DFT code, r²SCAN single point with Bader charges (7 atoms, 525 k-points): 10 s on 16 vCPUs (AMD EPYC)."]}}